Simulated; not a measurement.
{"formula": "BeTe", "space_group": "F-43m", "property": "relaxed structure and ground state", "method": {"name": "BEEF-vdW", "program": "VASP 6.6.1", "in_general": "The crystal is relaxed with density functional theory in VASP, a plane-wave PAW code, using BEEF-vdW, a nonlocal van der Waals functional that was trained on molecules, solids and surfaces, with spin. DFT starts from a learned potential's guess (PET-MAD or PET-OMat) where that lies near the starting structure, and from the starting structure too where the guess goes far. A few collinear magnetic orders are tried wherever a moment survives, and the relaxation keeps the starting symmetry unless such an order lowers it. All this is at 0 K, for perfectly ordered crystals, without zero-point energy, spin–orbit coupling or a Hubbard U. VASP gives the energies, forces and stresses, and our own optimiser moves the atoms and the cell, with the stress corrected for the finite cutoff.", "caveats": ["Spin–orbit coupling, which is left out, may narrow this gap. In our tests on 257 tellurides, pooled over methods from PBE and r²SCAN to hybrids and G₀W₀, it took 0.2 eV off the gap in the median, and up to 0.6."]}, "structure": {"cell": {"a": 5.688}, "sites": [["Be", "4a", 0, 0, 0], ["Te", "4c", 0.25, 0.25, 0.25]], "relaxed_in": "BEEF-vdW", "starting_structure": "a calculated one from the Materials Project", "before_relaxation": {"space_group": "F-43m", "cell": {"a": 5.663}, "sites": [["Be", "4a", 0, 0, 0], ["Te", "4c", 0.25, 0.25, 0.25]]}}, "values": {"volume_Å3_per_atom": 23.0, "density_g_per_cm3": 4.93, "formation_energy_eV_per_atom": -0.336, "band_gap_eV": 2.18, "least_direct_gap_eV": 3.67, "magnetic_order": "none"}, "notes_on_the_results": {"notes": ["Relaxed BeTe: space group F-43m, 2 atoms in the primitive cell, 23.00 Å³ per atom, 4.93 g/cm³", "Neighbours: Be has 4 Te at 2.46 Å [BeTe₄ tetrahedron]. Te has 4 Be at 2.46 Å.", "Formation energy: −0.336 eV per atom, from hcp Be (space group P6_3/mmc) and trigonal Te (space group P3_121).", "Magnetism: no moments survive from a start with parallel spins.", "Band gap (BEEF-vdW): 2.18 eV, indirect, from Γ to X. The least direct gap is 3.67 eV, at a point near k = (0.04, 0.02, 0). Spin–orbit coupling, which is left out, may narrow this gap. In our tests on 257 tellurides, pooled over methods from PBE and r²SCAN to hybrids and G₀W₀, it took 0.2 eV off the gap in the median, and up to 0.6. Here k is in the reciprocal axes of the conventional cell."]}, "run_times": {"this_calculation": ["VASP, BEEF-vdW single point, 2 runs (2 atoms): 10 s (432 k-points) and 11 s (5×5×5 k-mesh, spin-polarised, light settings) on 16 vCPUs.", "The learned potential PET-OMat, finite-difference Hessian to precondition DFT's relaxation (2 atoms): 15 s on 4 vCPUs (AMD EPYC).", "VASP, BEEF-vdW relaxation (2 atoms, 5×5×5 k-mesh, 3 steps): 16 s on 16 vCPUs (AMD EPYC).", "VASP, BEEF-vdW single point with band energies (2 atoms, 6×6×6 k-mesh, bands at 77 k-points): 19 s on 16 vCPUs (AMD EPYC).", "Together these used 16 vCPU-minutes."]}}